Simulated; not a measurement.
{"formula": "MgNi3As2", "space_group": "C2/m", "property": "relaxed structure and formation energy", "method": {"name": "r²SCAN", "program": "dft", "known_error": "On compounds other than oxides and halides in our tests, it missed measured formation enthalpies by 0.06 eV per atom and volumes by 1.6% on average. Its competing phases and elements may have used any of our builds. Put on one zero, their energies agreed within 0.13 meV per atom in nine of ten, but about one magnetic run in fifty ended in another state."}, "notes": ["A learned potential took the relaxation's first steps, and DFT finished it. No distortion of lower symmetry was looked for, except any that an order of spins or orbitals brings, so the crystal may be unstable against one.", "The hull is built from a list of measured and predicted phases of these elements, in the same method. Most of those were relaxed by a learned potential and then loosely by DFT, which in a few left the potential's cell as it was.", "In our tests the cohesive energies of 22 transition metals missed by 0.4 eV per atom on average, and a compound carries its elements' errors in proportion.", "The states at the Fermi level are averaged over about 0.1 eV.", "A label such as Mg1 counts that element's sites, in the structure's order.", "The formation energy is relative to hcp Mg, ferromagnetic fcc Ni and black As (not its usual form).", "Our list of phases has no other structure of this formula, so none was compared."], "values": {"formation_energy_eV_per_atom": -0.377, "energy_above_hull_meV_per_atom": 12, "cohesive_energy_eV_per_atom": 3.94, "band_gap_eV": 0.0, "states_at_fermi_level_per_eV_per_atom": 0.45, "unenhanced_sommerfeld_coefficient_mJ_per_K2_per_mol_of_atoms": 1.06, "density_g_per_cm3": 6.96, "volume_Å3_per_atom": 13.93, "magnetic_order": "none", "dimensions_of_bonding": 3, "is_polar": false, "nearest_neighbours_Å": {"Ni–As": 2.25, "Mg–Ni": 2.78, "Mg–As": 2.79}, "neighbours": {"Mg1": "6 Ni (4 at 2.78 and 2 at 2.87 Å) and 6 As at 2.92 Å [MgAs₆ octahedron, angles 77 to 103°]", "Mg2": "6 As (2 at 2.79, 2 at 2.87 and 2 at 2.95 Å) and 4 Ni (2 at 2.91 and 2 at 2.96 Å) [MgAs₆ trigonal prism]", "Ni1": "4 As (2 at 2.28 and 2 at 2.52 Å) and 4 Ni at 2.67 Å", "Ni2": "4 As (2 at 2.33 and 2 at 2.45 Å), 5 Ni (2 at 2.58, 1 at 2.60 and 2 at 2.67 Å) and 1 Mg at 2.87 Å [1 more As at 3.28 Å]", "Ni3": "4 As (1 at 2.25, 1 at 2.28 and 2 at 2.41 Å), 5 Ni (1 at 2.60, 2 at 2.72 and 2 at 2.79 Å) and 2 Mg at 2.91 Å [NiAs₄ tetrahedron, angles 99 to 120°]", "Ni4": "4 As (1 at 2.32, 1 at 2.33 and 2 at 2.37 Å), 3 Ni (1 at 2.60 and 2 at 2.71 Å) and 2 Mg at 2.96 Å [NiAs₄ tetrahedron, angles 101 to 114°]", "Ni5": "4 As (2 at 2.38, 1 at 2.40 and 1 at 2.48 Å), 5 Ni (2 at 2.58, 1 at 2.60 and 2 at 2.79 Å) and 2 Mg at 2.78 Å", "As1": "6 Ni at 2.28 to 2.38 Å and 3 Mg (1 at 2.92 and 2 at 2.95 Å)", "As2": "7 Ni at 2.25 to 2.45 Å and 2 Mg at 2.87 Å", "As3": "5 Ni (3 at 2.33, 1 at 2.48 and 1 at 2.52 Å) and 4 Mg (2 at 2.79 and 2 at 2.92 Å)"}, "shortest_distances_of_other_pairs_Å": {"Mg–Mg": 3.66}, "lowest_mixture_of_other_formulas": [{"formula": "Ni12As5", "space_group": "I4/m", "share_of_atoms": 0.645, "formation_energy_eV_per_atom": -0.224, "structure_is_by_analogy": true}, {"formula": "Mg3As2", "space_group": "Ia-3", "share_of_atoms": 0.278, "formation_energy_eV_per_atom": -0.794, "structure_is_from": "the Materials Project"}, {"formula": "Ni11As8", "space_group": "P4_12_12", "share_of_atoms": 0.077, "formation_energy_eV_per_atom": -0.309, "structure_is_from": "the Materials Project"}], "energy_above_that_mixture_meV_per_atom": 12}, "structure": {"cell": {"a": 15.459, "b": 3.658, "c": 9.234, "beta": 106.25}, "sites": [["Mg", "2a", 0, 0, 0], ["Mg", "4i", 0.1599, 0, 0.7056], ["Ni", "2d", 0, 0.5, 0.5], ["Ni", "4i", 0.0445, 0, 0.3232], ["Ni", "4i", 0.2197, 0, 0.3887], ["Ni", "4i", 0.3174, 0, 0.0338], ["Ni", "4i", 0.3885, 0, 0.81], ["As", "4i", 0.1951, 0, 0.1332], ["As", "4i", 0.3615, 0, 0.5417], ["As", "4i", 0.456, 0, 0.2162]], "relaxed_in": "r²SCAN", "before_relaxation": {"source": "a calculated one from the Alexandria database", "space_group": "C2/m", "cell": {"a": 15.625, "b": 3.701, "c": 9.314, "beta": 106.24}, "sites": [["Mg", "2a", 0, 0, 0], ["Mg", "4i", 0.1623, 0, 0.7074], ["Ni", "2d", 0, 0.5, 0.5], ["Ni", "4i", 0.0439, 0, 0.3239], ["Ni", "4i", 0.2194, 0, 0.3883], ["Ni", "4i", 0.3166, 0, 0.0343], ["Ni", "4i", 0.3899, 0, 0.8119], ["As", "4i", 0.1935, 0, 0.1314], ["As", "4i", 0.3617, 0, 0.5422], ["As", "4i", 0.4553, 0, 0.2167]]}}, "notes_on_the_results": {"notes": ["Through its 6 As, Mg1 shares edges with 4 Mg and 10 Ni, and corners with 8 Mg (Mg–As–Mg 140 to 151°) and 12 Ni. Through its 6 As, Mg2 shares faces with 2 Mg, edges with 1 Mg and 11 Ni, and corners with 4 Mg (Mg–As–Mg 140 to 151°) and 14 Ni. Through its 4 As, each Ni shares edges with 3 to 5 Mg and 3 to 7 Ni, and corners with 3 to 6 Mg and 6 to 13 Ni (Ni–As–Ni 99 to 142°).", "The relaxed crystal is itself among the listed phases, one from Alexandria.", "No lower state came from starting with parallel or opposed spins. The first, coarse run had moments, which died in the relaxation."]}, "run_times": {"relaxation_and_ground_state": ["The learned potential PET-OMat, first guess at the structure, which DFT may not use (18 atoms): 11 s on 4 vCPUs (AMD EPYC).", "r²SCAN single point (18 atoms, 36 k-points, spin-polarised): 50 s on 4 vCPUs (Intel Xeon).", "r²SCAN single point, 11 runs: from 12 s (18 atoms, 160 k-points, light settings) to 3.3 min (36 atoms, 72 k-points, spin-polarised, light settings) on 16 vCPUs (Intel Xeon), summing to 9.8 min.", "r²SCAN relaxation, 2 runs (18 atoms, 160 k-points, spin-polarised, 7 steps): 41 to 68 s each on 16 vCPUs.", "r²SCAN single point with band energies (18 atoms, 192 k-points, bands at 282 k-points): 70 s on 16 vCPUs (Intel Xeon).", "Together these used 3.5 vCPU-hours."]}}